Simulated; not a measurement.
{"formula": "BaZr2Bi2", "space_group": "I4/mmm", "property": "magnetic ground state among collinear orders", "method": {"name": "r²SCAN+rVV10", "program": "dft", "known_error": "On metals with no moment on V to Ni or in an f shell in our tests, it told rightly whether a magnet has a net moment or is an antiferromagnet in 4 of 7, gave moments to 7 of 18 that have no magnetic order, and made weak magnets' moments several times too large. Its competing phases and elements may have used any of our builds. Put on one zero, their energies agreed within 0.13 meV per atom in nine of ten, but about one magnetic run in fifty ended in another state."}, "notes": ["The moments are spins alone, and a site's is that within a sphere whose radius is about 0.4 of its atom's shortest bond.", "The values with spin–orbit coupling rest on a further run, with no atom moved and the spins started along c. All the others leave it out."], "caution": "Some of these results are doubtful; see the notes after them.", "structure": {"cell": {"a": 4.52, "c": 15.284}, "sites": [["Ba", "2a", 0, 0, 0], ["Zr", "4d", 0, 0.5, 0.25], ["Bi", "4e", 0, 0, 0.3811]], "relaxed_in": "r²SCAN+rVV10", "starting_structure": "a calculated one from the Alexandria database"}, "values": {"magnetic_order": "antiferromagnetic", "kind_of_order_is_decided_in_this_method": true, "net_moment_μB_per_formula_unit": 0.0, "site_moments_μB": {"Zr": [0.41, -0.41]}, "with_spin_orbit": {"sizes_of_spin_moments_μB": {"Zr": 0.42}}, "without_it_on_the_same_k_points": {"sizes_of_spin_moments_μB": {"Zr": 0.43}}, "list_of_orders": [{"order": "the ground state's order (spins opposed in half of the Zr–Zr pairs at 3.20 Å and half at 7.60 Å)", "energy_meV_per_magnetic_atom": -2.3}, {"order": "parallel spins", "energy_meV_per_magnetic_atom": 0}, {"order": "spins opposed in none of the Zr–Zr pairs at 3.20 Å and all at 7.60 Å (0.2 μB on Zr)", "energy_meV_per_magnetic_atom": 1.2}, {"order": "no moments", "energy_meV_per_magnetic_atom": 6.0}]}, "ground_state": {"method": "r²SCAN+rVV10", "program": "dft", "energy_above_hull_meV_per_atom": 105}, "notes_on_the_results": {"notes": ["By their coarse meshes of k-points, the list's energies can be several meV off.", "Spins are opposed in half of the Zr–Zr pairs at 3.20 Å and in half at 4.52 Å. The spins form (101) layers 2.2 Å apart, two up and two down. DFT often gives a metal weak moments that the real one lacks, so this one's may not be real.", "This is the lowest state found from nine collinear starts. The list's distances and energies, per Zr, are from rougher runs with fewer k-points, on the structure relaxed from parallel spins. With the two compared states relaxed and with the full k-points, this state lies 9.7 meV per Zr below parallel spins.", "In its magnetic order, a distortion strains the crystal by up to 0.7% and shifts atoms by up to 0.05 Å, which is averaged out in the structure that is given."]}}